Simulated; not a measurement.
{"formula": "Cr3PdN", "space_group": "P-4m2", "property": "orbital make-up of the electronic states", "method": {"name": "r²SCAN, with Löwdin's projections of the states", "program": "our DFT code", "known_error": "In our tests on 61 crystals, our DFT code and VASP agreed within 0.05 eV on a centre and 1 point on a share nine times in ten, but another choice of orbitals often changes a share by 10 to 60% of itself, and typically moves a centre by 0.1 eV, or by 0.3 for an early metal's d and 0.7 for a metal's p."}, "notes": ["Our DFT code projects the states on free atoms' orbitals, made orthogonal by Löwdin's method, and our own script averages over energy, so counts and shares are approximate.", "A shell's centre is the mean energy of the middle 80% of its filled states, over all its element's atoms, and its marks are the means around their 10% and 90% points. Its count includes its share of the bonds, so a formally empty shell has one too.", "What a shell has below the lowest energy that is counted, as in the 2s bands of N, O and F, is left out, so its count can be short.", "Energies are from the Fermi level, and states are counted down to −12 eV. A shell may have gaps between its marks, so its centre is a mean and needn't be a level. Weight in a distant band can pull a mark far out, and the centre too.", "Densities of states are of both spins, and are converged to about 5%, except beside narrow peaks and in dips. Those at the Fermi level are averaged over about 0.1 eV, so beside a steep edge they take in its tail.", "The rest of the states lies in shells that aren't named, such as most elements' outer s, or in no orbital, as between the atoms. Most metals' empty p shells aren't projected on, so their neighbours' counts and shares take in part of that weight.", "The remaining notes are on the crystal's structure and ground state.", "A non-collinear magnetic order, of which none was calculated, may be lower.", "r²SCAN can give a metal moments that are too large, or that the real one lacks, and can choose the wrong order.", "r²SCAN's large moments on Cr made several metals' volumes over 5% too large in our tests.", "r²SCAN puts the magnetic metals Cr, Fe and Co too low in energy beside many of their compounds, so this crystal's energy above the hull may be too high."], "values": {"filled_shells": {"Cr 3d": {"electrons_per_atom": 4.8, "centre_eV": -2.02, "lower_mark_eV": -5.1, "upper_mark_eV": -0.5}, "Pd 4d": {"electrons_per_atom": 9.3, "centre_eV": -3.13, "lower_mark_eV": -4.1, "upper_mark_eV": -1.3}, "N 2p": {"electrons_per_atom": 4.3, "centre_eV": -5.6, "lower_mark_eV": -7.0, "upper_mark_eV": -2.4}}, "states_at_the_fermi_level_per_eV_per_atom": 0.58, "mean_states_per_eV_per_atom_in_ranges_from_the_fermi_level": {"−1.5 to 0 eV": 1.11, "−0.3 to 0 eV": 0.62, "0 to 0.3 eV": 0.5, "0 to 1.5 eV": 0.46}, "shares_at_the_fermi_level_percent": {"Cr 3d": 67, "Pd 4d": 8, "N 2p": 7, "the rest": 17}, "states_at_the_fermi_level_per_eV_per_atom_of_its_element": {"Cr 3d": 0.65, "Pd 4d": 0.25, "N 2p": 0.22}}, "structure": {"cell": {"a": 3.943, "c": 4.037}, "sites": [["Cr", "1a", 0, 0, 0], ["Cr", "2g", 0, 0.5, 0.4733], ["Pd", "1b", 0.5, 0.5, 0], ["N", "1d", 0, 0, 0.5]], "relaxed_in": "r²SCAN", "starting_structure": "a calculated one from the Materials Project"}, "ground_state": {"method": "r²SCAN", "program": "our DFT code", "energy_above_hull_meV_per_atom": 24, "magnetic_order": "antiferromagnetic"}, "notes_on_the_results": {"notes": ["Within 1.5 eV of the Fermi level the density of states, per eV and atom and averaged over about 0.1 eV, is highest (1.37) at the lower end of that range. Within 1.5 eV of the Fermi level it is lowest (0.32) at +0.80 eV.", "The remaining notes are on the crystal's structure and ground state.", "The crystal's relaxation began in space group Pm-3m with 5 atoms in the primitive cell, and didn't keep that symmetry."]}, "run_times": {"this_property": ["Our DFT code, r²SCAN single point with density of states (10 atoms, 405 k-points, 2,312-point k-mesh for the density of states, spin-polarised): 29 s on 16 vCPUs (AMD EPYC)."]}}